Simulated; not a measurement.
{"formula": "InRhSbO6", "space_group": "P-31c", "property": "relaxed structure and formation energy", "method": {"name": "r²SCAN", "program": "dft", "known_error": "On oxides and halides in our tests, it missed measured formation enthalpies by 0.07 eV per atom and volumes by 1% on average. Its competing phases and elements may have used any of our builds. Put on one zero, their energies agreed within 0.13 meV per atom in nine of ten, but about one magnetic run in fifty ended in another state."}, "notes": ["A learned potential took the relaxation's first steps, and DFT finished it. No distortion of lower symmetry was looked for, except any that an order of spins or orbitals brings, so the crystal may be unstable against one.", "The values with spin–orbit coupling rest on a further run, with no atom moved and the spins started along c. All the others leave it out.", "The hull is built from a list of measured and predicted phases of these elements, in the same method. Most of those were relaxed by a learned potential and then loosely by DFT, which in a few left the potential's cell as it was.", "In our tests the cohesive energies of 22 transition metals missed by 0.4 eV per atom on average, and a compound carries its elements' errors in proportion.", "The states at the Fermi level are averaged over about 0.1 eV.", "Our list of phases has no other structure of this formula, so none was compared.", "Without a U, r²SCAN can turn an insulating oxide or halide with moments into a metal.", "The magnetic orders were compared without spin–orbit coupling, which is strong on Rh, and can change which is lowest.", "r²SCAN can give a metal moments that are too large, or that the real one lacks, and can choose the wrong order."], "caution": "Some of these results are doubtful; see the notes after them.", "structure": {"cell": {"a": 5.184, "c": 9.091}, "sites": [["In", "2b", 0, 0, 0], ["Rh", "2c", "1/3", "2/3", 0.25], ["Sb", "2d", "2/3", "1/3", 0.25], ["O", "12i", 0.0007, 0.352, 0.1333]], "relaxed_in": "r²SCAN", "before_relaxation": {"source": "a calculated one from the Alexandria database", "space_group": "P-31c", "cell": {"a": 5.256, "c": 9.23}, "sites": [["In", "2b", 0, 0, 0], ["Rh", "2c", "1/3", "2/3", 0.25], ["Sb", "2d", "2/3", "1/3", 0.25], ["O", "12i", 0.0009, 0.3536, 0.1329]]}}, "values": {"formation_energy_eV_per_atom": -1.388, "energy_above_hull_meV_per_atom": 79, "cohesive_energy_eV_per_atom": 4.44, "band_gap_eV": 0.0, "states_at_fermi_level_per_eV_per_atom": 0.32, "unenhanced_sommerfeld_coefficient_mJ_per_K2_per_mol_of_atoms": 0.76, "density_g_per_cm3": 6.84, "volume_Å3_per_atom": 11.75, "magnetic_order": "ferromagnetic", "kind_of_order_is_decided_in_this_method": true, "net_moment_μB_per_formula_unit": 1.0, "formation_energy_with_spin_orbit_eV_per_atom": -1.384, "band_gap_with_spin_orbit_eV": 0.0, "states_at_fermi_level_with_spin_orbit_per_eV_per_atom": 0.33, "dimensions_of_bonding": 3, "is_polar": false, "nearest_neighbours_Å": {"Rh–O": 1.99, "Sb–O": 1.99, "In–O": 2.19}, "neighbours": {"In": "6 O at 2.19 Å [InO₆ octahedron]", "Rh": "6 O at 1.99 Å [RhO₆ octahedron, angles 83 to 94°]", "Sb": "6 O at 1.99 Å [SbO₆ octahedron, angles 82 to 94°]", "O": "1 Rh at 1.99 Å, 1 Sb at 1.99 Å and 1 In at 2.19 Å"}, "shortest_distances_of_other_pairs_Å": {"Rh–Sb": 2.99, "In–Rh": 3.76, "In–Sb": 3.76}, "lowest_mixture_of_other_formulas": [{"formula": "InSbO4", "space_group": "P2_1/c", "share_of_atoms": 0.667, "formation_energy_eV_per_atom": -1.723, "structure_is_from": "Alexandria"}, {"formula": "RhO2", "space_group": "P4_2/mnm", "share_of_atoms": 0.333, "formation_energy_eV_per_atom": -0.956, "structure_is_from": "the Materials Project"}], "energy_above_that_mixture_meV_per_atom": 79}, "notes_on_the_results": {"notes": ["Through its 6 O, In shares corners with 6 Rh and 6 Sb. Through its 6 O, Rh shares edges with 3 Sb, and corners with 6 In. Through its 6 O, Sb shares edges with 3 Rh, and corners with 6 In.", "The formation energy is relative to tetragonal In, fcc Rh, rhombohedral Sb and O₂ molecules.", "The Rh ions lie on a symmetry axis and, by a rough count from the net moment, may have their d level partly filled. Uniform strains that split it led to no clearly lower state, but no run started from a Jahn–Teller distortion that alternates from ion to ion. So r²SCAN could have missed a gap that needs such a distortion, or an order of the orbitals or charges."]}, "run_times": {"relaxation_and_ground_state": ["The learned potential PET-MAD, first guess at the structure, which DFT may not use (18 atoms): 19 s on 4 vCPUs (AMD EPYC).", "r²SCAN single point, 3 runs (18 atoms): from 10 s (48 k-points, spin-polarised) to 15 s (144 k-points, spin-polarised, light settings) on 4 vCPUs (AMD EPYC), summing to 35 s.", "r²SCAN single point, 11 runs (spin-polarised): from 9 s (18 atoms, 196 k-points, light settings) to 39 s (36 atoms, 300 k-points) on 16 vCPUs (AMD EPYC), summing to 3.4 min.", "r²SCAN relaxation, 3 runs (18 atoms, spin-polarised): from 15 s (196 k-points, 6 steps) to 42 s (432 k-points, 2 steps) on 16 vCPUs (AMD EPYC), summing to 93 s.", "r²SCAN single point with band energies, 2 runs (18 atoms, 600 k-points, spin-polarised): 19 s (bands at 15 k-points) and 33 s (bands at 151 k-points) on 16 vCPUs (AMD EPYC).", "r²SCAN single point with density of states (18 atoms, 144 k-points, 1,152-point k-mesh for the density of states, spin-polarised): 15 s on 16 vCPUs (AMD EPYC).", "r²SCAN+SOC single point with density of states (18 atoms, 144 k-points, 1,152-point k-mesh for the density of states): 63 s on 16 vCPUs (AMD EPYC).", "Together these used 2.0 vCPU-hours."]}}